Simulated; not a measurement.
{"formula": "Th(AsO4)Br", "space_group": "C2/m", "property": "Bader charges", "method": {"name": "r²SCAN, with Bader's analysis of the density", "program": "our DFT code", "known_error": "In our tests on over 100 crystals, our DFT code's and VASP's mean charges of an element differed by 0.01 e in the median, and by about 0.3 e at most, in perchlorates, where our DFT code's match a calculation with all the electrons."}, "notes": ["A Bader charge is not an oxidation state: in a salt it's usually smaller, and in an alloy it also counts how the atoms share the space.", "Our own script averages the atoms' charges, and gives any maximum of the density on a bond between two like atoms of a non-metal or metalloid to those atoms.", "The values leave out spin–orbit coupling.", "The remaining notes are on the crystal's structure and ground state.", "The gap in r²SCAN is typically 20 to 30% too narrow, by our tests."], "values": {"mean_charges_e": {"Th": 2.85, "As": 2.89, "O": -1.27, "Br": -0.66}, "mean_basin_volumes_Å3": {"Th": 18.1, "As": 7.7, "O": 15.8, "Br": 34.3}}, "structure": {"cell": {"a": 10.423, "b": 7.156, "c": 6.86, "beta": 104.85}, "sites": [["Th", "4i", 0.2437, 0, 0.1475], ["As", "4i", 0.3656, 0, 0.7356], ["O", "4i", 0.2913, 0, 0.4898], ["O", "4i", 0.4701, 0, 0.2223], ["O", "8j", 0.1893, 0.3199, 0.1425], ["Br", "4i", 0.0211, 0, 0.7568]], "relaxed_in": "r²SCAN", "starting_structure": "a calculated one from the Alexandria database"}, "ground_state": {"method": "r²SCAN", "program": "our DFT code", "energy_above_hull_meV_per_atom": 0, "magnetic_order": "none"}, "run_times": {"this_property": ["Our DFT code, r²SCAN single point with Bader charges (14 atoms, 180 k-points): 11 s on 16 vCPUs (Intel Xeon)."]}}